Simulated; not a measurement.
{"formula": "ZrZn2", "space_group": "Fd-3m", "property": "sound speeds, the Debye temperature, and rough estimates of the thermal conductivity", "method": {"name": "Christoffel's equation for sound, starting from the crystal as relaxed in RPBE", "program": "dft", "run_in": "RPBE", "by_quantity": ["Debye temperature, longitudinal speed of sound, transverse speed of sound: RPBE, from the elastic constants"], "in_general": "The elastic constants, from strained cells in the ground state's own method, give the speeds and the Debye temperature. Cahill's model gives the conductivity of a glass, and Slack's formula a rough one for the crystal, with no scattering calculated and the anharmonicity guessed from Poisson's ratio. In our test on 51 measured crystals, with r²SCAN's elastic constants, Slack's was typically off by a factor of 2.6, either way. The ground state's own program gives the stresses. Our own scripts fit the elastic constants to them, and apply the published formulas."}, "structure": {"origin_choice": 2, "cell": {"a": 7.474}, "sites": [["Zr", "8a", 0.125, 0.125, 0.125], ["Zn", "16d", 0.5, 0.5, 0.5]], "relaxed_in": "RPBE", "starting_structure": "a measured one from the Crystallography Open Database"}, "values": {"longitudinal_sound_speed_of_a_polycrystal_in_km/s": 4.98, "shear_sound_speed_of_a_polycrystal_in_km/s": 2.9, "Debye_mean_of_the_sound_speeds_in_km/s": 3.22, "highest_sound_speed_in_any_direction_in_km/s": 5.01, "lowest_sound_speed_in_any_direction_in_km/s": 2.83, "acoustic_impedance_of_a_polycrystal_in_MRayl": 35.2, "Debye_temperature_from_the_elastic_constants_in_K": 370, "least_lattice_thermal_conductivity_at_300_K_by_Cahill's_model_in_W/(m_K)": 0.81, "lattice_thermal_conductivity_at_300_K_by_Slack's_formula_in_W/(m_K)": null}, "notes_on_the_results": {"notes": ["Sound, from the elastic constants by the DFT code's RPBE: in a polycrystal 4.98 km/s lengthwise and 2.90 in shear, from a bulk modulus of 95.8 GPa, a shear modulus of 59.4 GPa and a density of 7.06 g/cm³. Its acoustic impedance is 35.2 MRayl.", "The three waves' speeds in km/s are 4.92, 2.95 and 2.95 along a. Over all directions they range from 2.83 to 5.01.", "Debye temperature: 370 K, from a mean speed of 3.22 km/s, which is over the single crystal's directions and weights the slowest waves most.", "Cahill's model gives 0.81 W/(m K) at 300 K for the conductivity that its lattice would have as a glass, which is roughly the least that it could have.", "In RPBE it is a metal, whose electrons carry and scatter heat, so Slack's estimate is left out."]}, "run_times": {"this_calculation": ["RPBE relaxation in a fixed cell for the elastic constants, 3 runs (6 atoms, 13×13×13 k-mesh, spin-polarised): from 10 s (1 step) to 31 s (3 steps) on 16 vCPUs, summing to 70 s."]}}